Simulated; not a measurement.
{"material": "amorphous Zr₅₁Hf₄₉ oxynitride with 34% N", "family": "amorphous high-κ oxides", "design": {"base": "Hf", "second": "Zr", "second_percent": 51, "third": null, "third_percent": 0, "fourth": null, "fourth_percent": 0, "nitrogen": 34}, "nominal_atomic_percent": {"Hf": 18.09, "N": 21.45, "O": 41.64, "Zr": 18.82}, "method": "One cell of this glass, which learned potentials quenched from the melt and DFT then relaxed. One cell's values scatter about the glass's. Springs kept the hot anions from pairing. So fast a quench leaves more disorder than a real glass has, and the composition may really crystallise or unmix. VASP then calculated the cells in r²SCAN+rVV10 at one k-point, without spin. A cell counts as relaxed if no force is over 0.15 eV/Å. A learned potential proposes how the ions follow a strain or a field, and directions in which it slides are pinned. That can leave one cell's modulus a fifth too high. The moduli are Voigt's averages, an upper bound. Neighbours are counted within 1.32 times the cation's usual distance to its three nearest anions, and their means are over the cations. The mean bond length averages each kind of bond's median. The formation energy is from the elements' crystals and molecules, whose runs had their own cutoff and k-meshes, with no correction. The electrons' responses are plain r²SCAN's. The spectrum is of independent electrons on a finer mesh, with the empty bands raised by HSE06's shift. Tauc's line is fitted where α is 30,000 to 200,000 per cm, and no gap is given where it ends well below the cells' lowest transitions. The index is at 633 nm, from ε∞ in a finite field, with that spectrum's dispersion.", "check_against_measurements": {"summary": "Against measurements on dense films and bulk glasses of oxides and oxynitrides, this method's mean error, and its root-mean-square error in a change, were: density 1% low and 5% (45 cases); Young's modulus 18% low and 21% (29 cases); index 1% high and 3% (34 cases); dielectric constant κ 3% low and 37% (76 cases); Tauc gap 13% low and 23% (31 cases, and 1 with no value). Over amorphous materials of all sorts, they were 1% high and 2% for 50 bond lengths, and 1% high and 13% for 53 coordination numbers. No formation energy or thermal conductivity was compared.", "properties": {"density": {"bar": "met", "least_change_taken_as_resolved": "12%"}, "Young's modulus": {"bar": "missed, with an error in a change of 21% (23% among films), against a bar of 11% and 64% for predicting no change", "least_change_taken_as_resolved": "26%"}, "refractive index": {"bar": "missed, with an error in a change of 4.1% among films, against a bar of 3.5% and 19% for predicting no change", "least_change_taken_as_resolved": "7%"}, "dielectric constant κ": {"bar": "missed, with an error in a change of 37% (45% among films), against a bar of 15% and 90% for predicting no change", "least_change_taken_as_resolved": "57%"}, "Tauc gap": {"bar": "missed, with an error in a change of 23%, against a bar of 9% and 39% for predicting no change", "least_change_taken_as_resolved": "26%"}, "mean bond length": {"bar": "missed, with an error in a change of 2.7% among films, against a bar of 2% and 22% for predicting no change", "least_change_taken_as_resolved": "4%"}, "mean coordination number": {"bar": "missed, with an error in a change of 13% (15% among films), against a bar of 10% and 69% for predicting no change", "least_change_taken_as_resolved": "17%"}}}, "known_limit": "In the comparison with measurements, five of nine films with much La or Zr had a calculated κ of 1.6 to 1.8 times the measured one, though two of LaLuO₃ had a third too little. So a rise in κ that comes from adding either may not be real.", "atoms_in_the_cell": {"Hf": 19, "N": 22, "O": 43, "Zr": 19}, "density_g_per_cm3": 7.937, "youngs_modulus_gpa": 172.449, "mean_coordination": 6.184, "mean_bond_length_angstrom": 2.156, "formation_energy_ev_per_atom": -2.992, "bulk_modulus_gpa": 145.509, "shear_modulus_gpa": 66.2, "failures": [], "structure_from_the_learned_potential": {"cubic_cell_side_angstrom": 10.863, "positions_angstrom": {"Hf": [[5.622, 2.216, 3.975], [7.21, 0.555, 1.499], [0.714, 9.464, 8.209], [5.062, 7.675, 4.617], [5.297, 4.791, 6.864], [1.003, 7.443, 10.592], [7.103, 8.496, 6.889], [8.791, 3.093, 2.701], [9.636, 1.219, 8.958], [1.576, 4.773, 7.654], [10.746, 1.428, 5.792], [4.003, 8.308, 0.949], [6.433, 2.787, 9.825], [7.809, 10.595, 4.522], [1.336, 0.404, 0.164], [8.817, 4.111, 7.748], [2.829, 2.285, 8.926], [2.541, 5.439, 2.6], [1.786, 7.495, 5.087]], "N": [[9.182, 5.131, 5.992], [3.444, 3.897, 7.307], [10.601, 4.919, 8.52], [4.45, 3.301, 9.967], [10.155, 2.593, 4.142], [10.598, 8.283, 1.19], [1.878, 2.433, 0.954], [2.641, 6.772, 0.878], [8.124, 6.987, 0.809], [8.478, 10.022, 2.563], [0.895, 3.256, 6.34], [10.337, 8.008, 9.126], [1.996, 3.839, 3.854], [0.712, 1.81, 9.512], [7.022, 9.589, 0.48], [6.68, 3.168, 2.458], [4.089, 4.424, 1.577], [6.871, 8.733, 4.646], [5.767, 1.176, 0.167], [4.826, 1.39, 5.709], [6.207, 6.604, 6.114], [6.658, 3.502, 7.765]], "O": [[10.579, 0.123, 7.461], [3.855, 9.501, 4.921], [3.356, 6.755, 3.769], [8.782, 1.705, 1.288], [4.905, 3.951, 5.012], [9.062, 3.072, 9.674], [5.298, 6.62, 0.444], [3.508, 7.156, 6.223], [1.694, 1.09, 4.602], [0.109, 5.715, 0.301], [3.825, 1.584, 2.999], [9.86, 10.668, 4.746], [6.398, 6.378, 3.342], [7.413, 1.809, 4.963], [9.127, 7.642, 3.439], [5.25, 9.195, 7.465], [7.392, 8.505, 9.01], [2.313, 6.664, 8.928], [2.657, 9.396, 7.682], [9.114, 2.137, 7.078], [6.233, 0.355, 3.236], [1.384, 9.078, 3.924], [10.058, 10.601, 10.296], [8.838, 7.769, 6.267], [0.929, 5.964, 6.16], [10.454, 3.728, 1.684], [8.844, 5.085, 3.276], [2.035, 4.176, 9.645], [3.191, 0.823, 10.256], [2.528, 1.235, 7.2], [8.134, 5.954, 8.469], [6.857, 4.553, 10.767], [5.032, 6.071, 8.751], [5.123, 8.479, 2.581], [7.521, 0.94, 8.995], [0.707, 6.24, 3.531], [1.617, 9.394, 10.116], [7.515, 10.484, 6.595], [4.499, 8.852, 9.938], [5.123, 0.876, 8.249], [3.024, 9.999, 1.585], [0.678, 0.244, 2.18], [0.59, 8.293, 6.587]], "Zr": [[9.023, 8.867, 10.655], [2.857, 10.537, 3.486], [6.057, 4.998, 1.83], [10.396, 9.514, 2.958], [1.04, 2.327, 2.799], [6.746, 1.533, 6.946], [6.956, 6.531, 9.946], [0.131, 3.693, 10.457], [10.119, 6.76, 7.457], [8.02, 6.44, 4.823], [3.774, 5.26, 10.365], [2.96, 2.793, 5.58], [5.958, 10.341, 9.689], [9.84, 6.344, 1.894], [3.833, 7.792, 8.135], [3.965, 2.246, 0.955], [4.0, 10.759, 6.764], [0.016, 4.515, 4.808], [7.202, 8.357, 2.342]]}}, "structure_relaxed_by_dft": {"cubic_cell_side_angstrom": 10.859, "positions_angstrom": {"Hf": [[5.6, 2.232, 3.949], [7.122, 0.509, 1.502], [0.716, 9.469, 8.24], [4.998, 7.636, 4.586], [5.313, 4.789, 6.851], [1.073, 7.4, 10.61], [7.091, 8.517, 6.832], [8.717, 3.042, 2.773], [9.624, 1.208, 8.946], [1.563, 4.758, 7.682], [10.76, 1.415, 5.81], [4.114, 8.429, 0.894], [6.47, 2.783, 9.832], [7.793, 10.579, 4.485], [1.336, 0.381, 0.169], [8.839, 4.118, 7.817], [2.862, 2.265, 8.877], [2.363, 5.52, 2.421], [1.758, 7.455, 5.065]], "N": [[9.187, 5.133, 6.056], [3.452, 3.926, 7.287], [10.62, 4.958, 8.68], [4.474, 3.295, 9.948], [10.159, 2.586, 4.178], [10.626, 8.23, 1.197], [1.817, 2.445, 0.958], [2.796, 6.934, 0.824], [8.206, 6.956, 0.783], [8.447, 9.95, 2.521], [0.889, 3.255, 6.373], [10.349, 8.004, 9.179], [1.937, 3.887, 3.807], [0.725, 1.801, 9.489], [6.891, 9.503, 0.505], [6.615, 3.171, 2.397], [3.991, 4.469, 1.496], [6.863, 8.714, 4.639], [5.756, 1.169, 0.129], [4.854, 1.433, 5.712], [6.198, 6.593, 6.086], [6.689, 3.504, 7.768]], "O": [[10.554, 0.099, 7.454], [3.847, 9.523, 4.89], [3.262, 6.739, 3.714], [8.735, 1.608, 1.401], [4.911, 3.974, 4.991], [9.051, 3.035, 9.706], [5.367, 6.677, 0.462], [3.493, 7.162, 6.183], [1.683, 1.119, 4.59], [0.609, 5.617, 0.751], [3.797, 1.628, 3.006], [9.84, 10.662, 4.721], [6.394, 6.355, 3.33], [7.43, 1.843, 4.886], [9.115, 7.605, 3.431], [5.242, 9.172, 7.39], [7.393, 8.548, 8.976], [2.342, 6.62, 8.933], [2.653, 9.423, 7.677], [9.122, 2.149, 7.081], [6.195, 0.344, 3.249], [1.362, 9.079, 3.951], [10.09, 10.591, 10.288], [8.833, 7.749, 6.264], [0.922, 5.955, 6.207], [10.298, 3.671, 1.649], [8.881, 5.037, 3.367], [2.09, 4.132, 9.639], [3.173, 0.849, 10.258], [2.52, 1.251, 7.13], [8.154, 5.976, 8.467], [6.792, 4.591, 10.741], [5.062, 6.102, 8.721], [5.107, 8.47, 2.623], [7.516, 0.934, 8.964], [0.649, 6.28, 3.598], [1.645, 9.362, 10.135], [7.506, 10.503, 6.554], [4.496, 8.878, 9.828], [5.101, 0.86, 8.222], [3.063, 10.082, 1.554], [0.705, 0.205, 2.192], [0.586, 8.28, 6.64]], "Zr": [[9.08, 8.834, 10.705], [2.814, 10.536, 3.464], [5.96, 5.007, 1.814], [10.375, 9.491, 2.972], [0.999, 2.331, 2.82], [6.749, 1.561, 6.905], [6.969, 6.578, 9.933], [0.203, 3.644, 10.502], [10.101, 6.783, 7.487], [8.011, 6.409, 4.847], [3.805, 5.277, 10.289], [2.959, 2.836, 5.542], [6.004, 10.31, 9.626], [9.854, 6.301, 1.955], [3.822, 7.809, 8.1], [3.933, 2.263, 0.934], [3.998, 10.761, 6.722], [10.852, 4.51, 4.844], [7.167, 8.283, 2.34]]}}, "run_times": ["melt and quench on the learned potential PET-MAD-S 1.6 (with VASP's single points, to correct its pressure), 6 runs (100 to 103 atoms): 7,999 to 10,349 s each on 4 vCPUs (AMD EPYC).", "r²SCAN+rVV10 relaxation in VASP, 6 runs (100 to 103 atoms): 261 to 1,114 s each on 16 vCPUs (AMD EPYC, Intel Xeon).", "r²SCAN response to a field in VASP, 4 runs (100 to 103 atoms): 880 to 1,210 s each on 16 vCPUs (AMD EPYC, Intel Xeon).", "r²SCAN+rVV10 force constants in VASP, 4 runs (100 to 103 atoms): 297 to 1,273 s each on 16 vCPUs (AMD EPYC, Intel Xeon).", "r²SCAN+rVV10 elastic constants in VASP, 6 runs (100 to 103 atoms): 571 to 1,636 s each on 16 vCPUs (AMD EPYC, Intel Xeon).", "HSE06 levels in VASP, 4 runs (100 to 103 atoms): 166 to 353 s each on 16 vCPUs (AMD EPYC, Intel Xeon).", "r²SCAN optical spectrum in VASP, 4 runs (100 to 103 atoms): 492 to 843 s each on 16 vCPUs (AMD EPYC, Intel Xeon)."]}